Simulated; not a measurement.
{"property": "formation energy and charge levels of a defect in a 2D semiconductor or insulator", "host": "monolayer MoSSe (Janus 2H)", "formula": "MoSSe", "defect": "an adatom of Al on the Se face", "symbol": "Al_ad", "series": ["Adatoms on the Se face, in monolayer MoSSe, with what is put in changing", "Monolayers with Al as an adatom, with the host changing"], "method": "Plane-wave PAW DFT in our DFT code, on a free-standing monolayer that repeats only in its plane, with no symmetry and no vibrations. r²SCAN+rVV10 made 87 rough relaxations in a cell of 48 sites at one k-point, from different sites, remade bonds, random moves and net spins, and from the lowest neutral shapes among 120 relaxations in the learned potential PET-MAD and in another. r²SCAN+rVV10 relaxed the lowest few at each charge in the main cell of 108 sites at Γ, and HSE06, which has no dispersion here, relaxed the lowest few of those, and each charge's shape at the next. r²SCAN+rVV10 also tried HSE06's lowest. rev-vdW-DF2 relaxed only r²SCAN+rVV10's lowest, or failing that HSE06's. Each of these three functionals has its own lattice, which is held. Forces were brought under 0.025 eV/Å. The charges from −2 to +2 were tried. The screened hybrid is a single point on HSE06's structure. It is r²SCAN with a share of exact exchange that follows the sheet's calculated screening, from 6% at short range to 100% at long range. Spin–orbit coupling is only in the values that name it, which are single points with any moment along the normal. Each listed charge's lowest state in the main cell was tested by our DFT code's search for lower electronic states. A charged cell is corrected to a lone defect by our own form of the dielectric-slab correction (after Komsa and others, Phys. Rev. X 4, 031044), with r²SCAN+rVV10's static polarisabilities and the far atoms' potentials.", "lab_check_and_known_error": "This kind missed its lab check for levels, sites and ionisation energies, and passed it for the type of doping. The levels were measured by tunnelling in Mo and W dichalcogenides on substrates, while these sheets are free, and are themselves uncertain by 0.1 to 0.35 eV. With spin–orbit shifts added, HSE06's one-electron levels missed 21 measured depths by 0.30 eV on average (14% of the gap, against a mark of 10%), mostly by being shallower, and ordered 87% of clearly different pairs rightly. Its charge transition levels missed 12 by 0.29 eV (15%), the screened hybrid's by 0.27 (14%), and both ordered only 55% rightly. HSE06 had the measured type of doping in 24 of 26 cases, and the site, shape or spin in 10 of 14, some of them measured on thicker crystals, and two hosts' ionisation energies missed by 3% on average. Before doubtful measurements were set aside those were 25 of 29, 10 of 15 and, for three hosts, 6%. No formation energy was checked against a measurement. In r²SCAN+rVV10, and mostly in Mo and W dichalcogenides, a cell about twice as large moved formation energies and levels by 0.02 eV on average (under 1% of the mean energy or gap), though a shallow carrier's can move by 0.2. In that functional VASP repeated 49 formation energies to 0.02 eV on average (0.7% of their mean size), and 99 levels to under 0.01 eV (0.3% of the gap). In 59 cases from across this kind, a search with three times the starts found an HSE06 state that was over 0.1 eV lower (4% of a typical gap) at 10 of 195 charges, by up to 0.85 eV, though at none in a Mo or W dichalcogenide.", "definitions": "A defect counts as named while its guests stay near their sites and no other atom leaves its own by most of a bond. Other defects of the same atoms, such as swaps, weren't searched in full. Charge transition levels are thermodynamic, between the lowest shapes and spins found at each charge, and include the weakly screened energy of charging a sheet in vacuum. Of the band gaps, only the screened hybrid's and G₀W₀'s have that energy too, so a level just beyond another method's edge (a negative depth) can be inside a free sheet's gap. The screened hybrid's depths can be a few tenths of an eV too large, as its gap is mostly wider than G₀W₀'s and lacks spin–orbit coupling. A substrate or a dielectric would narrow the gap, and make donors and acceptors shallower. A carrier spreads over the cell if its mean weight on the outer half of the atoms is over 60% of that on all. A charge that is only such a carrier isn't counted, and a method that doesn't hold a charge has no value for its levels. A defect that is positive at mid-gap acts as a donor, and one that is negative as an acceptor, while a neutral one may still be a deep trap. There two charges are given where a level lies within 0.1 eV, and a neutral defect's spread carrier counts as given up. The screening length is 2π times the in-plane polarisability. One-electron levels are Kohn–Sham eigenvalues above that method's valence band, aligned by the far atoms with no charge correction. They're among the ten bands on either side of the last filled one, less those that spread over the cell. Without spin or spin–orbit coupling each holds two electrons. HSE06's solid reservoirs have r²SCAN+rVV10's cells, which are scaled to its own minimum unless they hold layers, chains or molecules. In a limit that is rich in one of the host's elements, the monolayer sets the other's, and no further compound is considered. A method in which the monolayer is unstable against its elements has no such limits. Heights count from the bent sheet, and nearest atoms are in Å from the defect's middle, with z along the normal. Moments are Hirshfeld's. A small v is a vacancy.", "notes": ["Al_ad(-1) has another spin within 0.05 eV in HSE06, so its spin is undecided.", "Al_ad(-1) has opposed moments in HSE06, which favours them, so it may be a broken-symmetry stand-in for the true spin state. Its largest moment is 0.6 μB there, and 0.0 in r²SCAN+rVV10, where a search found a state only 6 meV lower, probably with moments.", "At the charge +2, r²SCAN+rVV10 didn't hold a further hole at the defect.", "At the charge -2, r²SCAN+rVV10 didn't hold a further electron at the defect.", "In the screened hybrid the charge -1 is stable over less than 0.15 eV, which is within the method's error."], "host_values": {"vacuum": "Energies count from the mean of the two faces' vacuum levels. In HSE06 that of the S face, at positive z, lies 0.78 eV above the Se face's.", "lattice_constants_Å": {"HSE06": [3.215], "r²SCAN+rVV10": [3.237], "rev-vdW-DF2": [3.236]}, "bonds_in_HSE06_Å": {"Mo–S": [2.4], "Mo–Se": [2.5]}, "band_gap_eV": {"HSE06": 2.1, "screened hybrid": 2.59, "r²SCAN+rVV10": 1.67, "rev-vdW-DF2": 1.61, "r²SCAN+rVV10 with spin–orbit coupling": 1.6, "G₀W₀ from r²SCAN, on HSE06's structure": 2.33}, "valence_band_from_the_vacuum_eV": {"HSE06": -6.07, "screened hybrid": -6.33, "r²SCAN+rVV10": -5.88, "rev-vdW-DF2": -5.86, "r²SCAN+rVV10 with spin–orbit coupling": -5.82}, "static_screening_length_in_r²SCAN+rVV10_Å": 46.3, "formation_energy_eV_per_formula_unit": {"HSE06": -2.58, "r²SCAN+rVV10": -2.38, "rev-vdW-DF2": -2.23}}, "formation_energy_when_neutral_eV": {"caution": "Some of these results are doubtful; see the notes after them.", "from fcc Al": {"HSE06": 2.45, "r²SCAN+rVV10": 2.49, "rev-vdW-DF2": 2.09}, "notes_on_the_results": {"caution": ["The defect overlaps its images, so this value depends on the cell's size. In r²SCAN+rVV10 it moves by +0.12 eV from Γ to the zone's boundary."]}}, "energy_released_as_the_free_neutral_atom_joins_the_sheet_eV": {"HSE06": 0.97, "r²SCAN+rVV10": 1.25, "rev-vdW-DF2": 1.26}, "charge_with_the_Fermi_level_at_mid_gap": {"HSE06": "+1", "screened hybrid": "+1", "r²SCAN+rVV10": "+1", "rev-vdW-DF2": "+1"}, "charges_stable_within_the_gap": {"HSE06": [1, 0], "screened hybrid": [1, 0, -1]}, "charge_transition_levels": [{"transition": "(+1/0)", "from_the_vacuum_eV": {"HSE06": -4.55, "screened hybrid": -4.55, "r²SCAN+rVV10": -4.64, "rev-vdW-DF2": -4.75, "r²SCAN+rVV10 with spin–orbit coupling": -4.64}, "above_the_valence_band_eV": {"HSE06": 1.52, "screened hybrid": 1.78, "r²SCAN+rVV10": 1.24, "rev-vdW-DF2": 1.12, "r²SCAN+rVV10 with spin–orbit coupling": 1.18}, "below_the_conduction_band_eV": {"HSE06": 0.59, "screened hybrid": 0.81, "r²SCAN+rVV10": 0.43, "rev-vdW-DF2": 0.5, "r²SCAN+rVV10 with spin–orbit coupling": 0.42}}, {"transition": "(0/-1)", "caution": "Some of these results are doubtful; see the notes after them.", "from_the_vacuum_eV": {"HSE06": -3.77, "screened hybrid": -3.78, "r²SCAN+rVV10": -3.84, "rev-vdW-DF2": -4.0, "r²SCAN+rVV10 with spin–orbit coupling": -3.84}, "above_the_valence_band_eV": {"HSE06": 2.29, "screened hybrid": 2.56, "r²SCAN+rVV10": 2.04, "rev-vdW-DF2": 1.86, "r²SCAN+rVV10 with spin–orbit coupling": 1.97}, "below_the_conduction_band_eV": {"HSE06": -0.19, "screened hybrid": 0.04, "r²SCAN+rVV10": -0.37, "rev-vdW-DF2": -0.25, "r²SCAN+rVV10 with spin–orbit coupling": -0.38}, "notes_on_the_results": {"caution": ["At the charge -1 the carrier is lower when spread over the cell in r²SCAN+rVV10, where a higher state that holds it is counted."]}}], "agreement_of_the_methods": "HSE06, r²SCAN+rVV10 and rev-vdW-DF2 agree on the sign of the formation energy from the elements, and span 0.40 eV, or 16% of the largest. HSE06, screened hybrid, r²SCAN+rVV10 and rev-vdW-DF2 agree on its charge at mid-gap. From the vacuum, the 4 functionals' (+1/0) levels span 0.20 eV, or 10% of HSE06's gap. From the vacuum, the 4 functionals' (0/-1) levels span 0.23 eV, or 11% of HSE06's gap.", "states": [{"charge": 1, "method": "HSE06", "net_spin_μB": 0, "structure": "One Al lies 1.98 Å beyond the sheet's outer plane of atoms, in line with a site of Mo along the normal, with 3 Se at 2.74 Å.", "Bader_charges_e": ["Al +0.90"], "one_electron_levels_in_the_gap_eV": {"HSE06": [], "r²SCAN+rVV10 with spin–orbit coupling": ["1.59 (×2): empty"]}, "charge_correction_eV": 0.83, "nearest_atoms": ["Al 0.00 0.00 -3.62", "Se 1.65 -0.95 -1.65", "Se -1.66 -0.95 -1.65", "Se 0.00 1.91 -1.65", "Mo 0.00 0.00 0.00"]}, {"charge": 0, "method": "HSE06", "net_spin_μB": 1, "structure": "One Al lies 1.97 Å beyond the sheet's outer plane of atoms, in line with a site of Mo along the normal, with 3 Se at 2.70 (×2) and 2.80 Å.", "largest_moments_μB": ["Mo 0.58", "Mo 0.08", "Al 0.08", "Mo 0.08", "Mo 0.06"], "Bader_charges_e": ["Al +0.83"], "one_electron_levels_in_the_gap_eV": {"HSE06": ["1.47: up, filled, 65% on Mo, 15% on Se, 12% on S, 8% on Al", "0.08: down, filled, 69% on Mo, 17% on S, 13% on Se"], "r²SCAN+rVV10 with spin–orbit coupling": ["1.46: filled"]}, "nearest_atoms": ["Al 0.00 0.00 -3.60", "Se -0.07 1.83 -1.62", "Se 1.55 -0.98 -1.62", "Se -1.76 -1.01 -1.67", "Mo -0.18 -0.10 0.06"], "next_states_found": [{"higher_by_eV": {"HSE06": 0.03}, "net_spin_μB": 1, "structure": "One Al lies 1.89 Å beyond the sheet's outer plane of atoms, in line with a site of Mo along the normal, with 3 Se at 2.60 and 2.74 (×2) Å."}]}, {"charge": -1, "method": "HSE06", "net_spin_μB": 0, "structure": "One Al lies 1.91 Å beyond the sheet's outer plane of atoms, in line with a site of Mo along the normal, with 3 Se at 2.61, 2.68 and 2.79 Å.", "largest_moments_μB": ["Mo -0.56", "Mo 0.54", "Mo 0.49", "Mo -0.28", "Mo -0.20", "Mo -0.08", "Al -0.07"], "Bader_charges_e": ["Al +0.81"], "one_electron_levels_in_the_gap_eV": {"HSE06": ["0.09: up, filled, 71% on Mo, 16% on S, 14% on Se", "1.45: up, filled, 66% on Mo, 18% on Se, 14% on S", "0.24: down, filled, 66% on Mo, 19% on S, 14% on Se", "1.58: down, filled, 65% on Mo, 14% on Se, 12% on S, 9% on Al"], "r²SCAN+rVV10 with spin–orbit coupling": ["1.53 (×2): filled"]}, "charge_correction_eV": 0.72, "nearest_atoms": ["Al 0.00 0.00 -3.53", "Se -1.48 -0.96 -1.60", "Se 0.17 1.87 -1.62", "Se 1.83 -0.96 -1.65", "Mo 0.24 -0.05 0.06"], "next_states_found": [{"higher_by_eV": {"HSE06": 0.01}, "net_spin_μB": 2, "structure": "One Al lies 1.93 Å beyond the sheet's outer plane of atoms, in line with a site of Mo along the normal, with 3 Se at 2.58, 2.71 and 2.83 Å."}, {"higher_by_eV": {"HSE06": 0.15}, "net_spin_μB": 0, "structure": "One Al lies 2.05 Å beyond the sheet's outer plane of atoms, bridging two atoms, with 2 Se at 2.60 Å."}]}], "lowest_neutral_shapes_of_the_search": [{"method": "r²SCAN+rVV10, roughly, in the small cell", "above_the_lowest_eV": 0.0, "net_spin_μB": 1, "structure": "One Al lies 1.89 Å beyond the sheet's outer plane of atoms, in line with a site of Mo along the normal, with 3 Se at 2.62 (×2) and 2.81 Å."}, {"method": "r²SCAN+rVV10, roughly, in the small cell", "above_the_lowest_eV": 0.17, "net_spin_μB": 1, "structure": "One Al lies 2.15 Å beyond the sheet's outer plane of atoms, in a hollow, with 3 Se at 2.79, 2.81 and 2.86 Å."}], "run_times": ["r²SCAN+rVV10 single point in our DFT code (48 atoms): 18 s on 4 vCPUs (AMD EPYC).", "r²SCAN+rVV10 rough relaxations of the search, up to eight in turn, in our DFT code, 15 runs (49 atoms): 40 to 7,069 s each on 4 vCPUs (AMD EPYC 9755).", "relaxations with a learned potential, and not DFT (49 atoms): 6 s on one shared H100.", "relaxations with the learned potential PET-MAD, and not DFT (49 atoms): 116 s on 16 vCPUs (AMD EPYC).", "r²SCAN+rVV10 single point in our DFT code, 5 runs (108 to 109 atoms): 32 to 248 s each on 16 vCPUs (AMD EPYC, AMD EPYC 9755, Intel Xeon 6975P-C).", "r²SCAN+rVV10 relaxation in our DFT code, 12 runs (109 atoms): 74 to 981 s each on 16 vCPUs (AMD EPYC 9755, Intel Xeon 6975P-C, Intel Xeon Platinum 8124M, Intel Xeon Platinum 8259CL).", "HSE06 single point in our DFT code (108 atoms): 18 s on one H200.", "HSE06 relaxation in our DFT code, 9 runs (109 atoms): 14 to 35 s each on one H100.", "HSE06 search for a lower electronic state in our DFT code, 3 runs (109 atoms): 45 to 53 s each on one H100.", "r²SCAN+rVV10 search for a lower electronic state in our DFT code, 3 runs (109 atoms): 489 to 1,659 s each on 16 vCPUs (AMD EPYC 9755, Intel Xeon 6975P-C).", "screened hybrid single point in our DFT code (108 atoms): 24 s on one H200.", "screened hybrid single point with a search for a lower electronic state in our DFT code, 3 runs (109 atoms): 38 to 105 s each on one H100.", "rev-vdW-DF2 single point in our DFT code (108 atoms): 30 s on 16 vCPUs (AMD EPYC).", "rev-vdW-DF2 relaxation with a search for a lower electronic state in our DFT code, 3 runs (109 atoms): 73 to 592 s each on 16 vCPUs (Intel Xeon 6975P-C, Intel Xeon Platinum 8259CL).", "r²SCAN+rVV10 spin–orbit single point in our DFT code (108 atoms): 14 s on one H200.", "r²SCAN+rVV10 spin–orbit single point with a search for a lower electronic state in our DFT code, 3 runs (109 atoms): 19 to 52 s each on one H100."]}